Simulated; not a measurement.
{"formula": "VIr5Ga4", "space_group": "P4/mmm", "property": "Mössbauer parameters", "of": {"nucleus": "193Ir"}, "method": {"name": "r²SCAN", "program": "dft", "known_error": "These runs use the DFT code's usual PAW data, as the ground state did."}, "notes": ["The hyperfine field rests on the calculated magnetic order, leaves out its orbital and dipolar parts, which can be as large, and isn't given as a value. It has hardly been tested at this nucleus, and may be several times off.", "Spin–orbit coupling is left out, which can move the gradients at and beside Ir. In our tests it moved some heavy elements' by next to nothing, and Bi's in Bi₂Se₃ by over half.", "The gradients are those of the magnetic state, whose order, uneven filling of the orbitals or slight distortion can give a site a gradient or an asymmetry that the structure's symmetry forbids.", "The remaining notes are on the crystal's structure and ground state.", "A non-collinear magnetic order, of which none was calculated, may be lower.", "r²SCAN can give a metal moments that are too large, or that the real one lacks, and can choose the wrong order."], "caution": "The crystal's structure or ground state is in some doubt; see the notes after the results.", "structure": {"cell": {"a": 2.898, "c": 16.497}, "sites": [["V", "1a", 0, 0, 0], ["Ir", "1d", 0.5, 0.5, 0.5], ["Ir", "2h", 0.5, 0.5, 0.1045], ["Ir", "2h", 0.5, 0.5, 0.3027], ["Ga", "2g", 0, 0, 0.2039], ["Ga", "2g", 0, 0, 0.4014]], "relaxed_in": "r²SCAN", "starting_structure": "a calculated one from the Alexandria database"}, "values": {"sites": {"Ir1": {"isomer_shift_mm_per_s": -0.97, "quadrupole_splitting_mm_per_s": 2.83, "Vzz_1e21_V_per_m2": 18.3, "asymmetry": 0.0, "Vzz_axis": "along c", "contact_hyperfine_field_T": null}, "Ir2": {"isomer_shift_mm_per_s": 0.21, "quadrupole_splitting_mm_per_s": 1.48, "Vzz_1e21_V_per_m2": 9.61, "asymmetry": 0.02, "Vzz_axis": "along c", "contact_hyperfine_field_T": null}, "Ir3": {"isomer_shift_mm_per_s": -1.03, "quadrupole_splitting_mm_per_s": 2.56, "Vzz_1e21_V_per_m2": 16.6, "asymmetry": 0.0, "Vzz_axis": "along c", "contact_hyperfine_field_T": null}}, "mean_isomer_shift_mm_per_s": -0.52}, "ground_state": {"method": "r²SCAN", "program": "dft", "energy_above_hull_meV_per_atom": 68, "magnetic_order": "antiferromagnetic"}, "notes_on_the_results": {"notes": ["The parameters are for atoms at rest. Velocities are for the γ ray of 73 keV. The splitting has the sign of eQVzz, for the ground level's tabulated quadrupole moment Q of +751 mb (Stone, IAEA, INDC(NDS)-0833, 2021). A site's number counts its element's sites in the structure's order.", "At Ir1 the calculation gives a contact hyperfine field of size 5.2 T.", "At Ir2 the calculation gives a contact hyperfine field of size 14.3 T.", "At Ir3 the calculation gives a contact hyperfine field of size 7.0 T.", "By Löwdin's projections in the DFT code, Ir1's d orbitals hold 8.15 electrons, and dxy + dx²−y² − (dxz + dyz)/2 − dz² is −0.03, with z along the axis of Vzz; Ir2's d orbitals hold 8.06 electrons, and dxy + dx²−y² − (dxz + dyz)/2 − dz² is −0.11, with z along the axis of Vzz; Ir3's d orbitals hold 8.16 electrons, and dxy + dx²−y² − (dxz + dyz)/2 − dz² is −0.04, with z along the axis of Vzz. These counts move charge from anions to cations, so they compare only between sites with like neighbours, and to about 0.03 electron. A positive imbalance makes Vzz more positive, but uneven p orbitals, which aren't counted, often outweigh it.", "The isomer shift is against Ir metal, from the density at the nucleus by a straight line that is fitted to the measured shifts of 7 sites. So few sites make the known error itself unsure, and five of them are complex ions, which we calculated in salts of our own choice.", "The remaining notes are on the crystal's structure and ground state.", "In its magnetic order, a distortion shifts atoms by up to 0.04 Å, which is averaged out in the structure that is given."]}, "run_times": {"this_property": ["r²SCAN single point with electric field gradients (40 atoms, 210 k-points, spin-polarised): 4.8 min on 16 vCPUs (Intel Xeon).", "r²SCAN single point with electric field gradients on a coarser k-mesh as a check (40 atoms, 96 k-points, spin-polarised): 1.7 min on 16 vCPUs (Intel Xeon).", "r²SCAN single point (40 atoms, 200 k-points, spin-polarised): 2.3 min on 16 vCPUs (AMD EPYC).", "Together these used 2.3 vCPU-hours."]}}